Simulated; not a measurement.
{"formula": "Zr5Ti7O24", "space_group": "Pc", "property": "point defect", "of": {"defect": "Cl on O's site", "site": ["O", "2a", 0.2847, 0.1814, 0.065]}, "method": {"name": "r²SCAN supercell at one k-point, searched from several starting structures in PBEsol, relaxed in VASP, given its energies by single points in our DFT code, corrected for its size, and set against HSE06's band edges", "program": "VASP 6.6.1 for the supercells' structures, with our DFT code for their energies, our DFT code for the band edges and the permittivity, and pydefect 0.10.1 for the correction", "known_error": "Twenty donors' levels were 0.15 eV from measured ones on average, but the seven deeper than 0.1 eV were 0.4 off and the worst 1.4; formation energies were 0.5 eV off for Schottky and Frenkel pairs, nearly all in halides, and a like calculation of neutral oxygen vacancies was 0.8 eV off. All those tests but the oxygen vacancies' had VASP's energies for the supercells, and not our DFT code's. The cells weren't relaxed again in our DFT code, which would usually change the energies only slightly."}, "notes": ["Only the nearest neighbours are listed, so longer bonds may be left out. In such a compound of Ti, HSE06's gap may be too wide as well as too narrow, and the levels' depths err with it. The edges' error also passes into the formation energies of charged states, and of those with a shallow or localised carrier.", "The remaining notes are on the crystal's structure and ground state.", "In a wide-gap oxide of Ti, V, Nb, Ta, Mo or W, the gap in r²SCAN is typically 0 to 15% below the measured edge of absorption, by our tests."], "caution": "Some of these results are doubtful; see the notes after them.", "structure": {"cell": {"a": 5.352, "b": 14.392, "c": 11.375, "beta": 118.16}, "sites": [["Zr", "2a", 0, 0.0793, 0], ["Zr", "2a", -0.0001, 0.2516, 0.466], ["Zr", "2a", 0.2874, 0.2568, 0.2207], ["Zr", "2a", 0.4994, 0.2549, 0.9707], ["Zr", "2a", 0.7786, 0.251, 0.7159], ["Ti", "2a", 0.2982, 0.4179, 0.6835], ["Ti", "2a", 0.3534, 0.0835, 0.7489], ["Ti", "2a", 0.4155, 0.4204, 0.4347], ["Ti", "2a", 0.4724, 0.0847, 0.4928], ["Ti", "2a", 0.8022, 0.4223, 0.1843], ["Ti", "2a", 0.8403, 0.0845, 0.2418], ["Ti", "2a", 0.9175, 0.419, 0.9337], ["O", "2a", 0.0141, 0.3302, 0.6259], ["O", "2a", 0.0565, 0.34, 0.328], ["O", "2a", 0.072, 0.0065, 0.1698], ["O", "2a", 0.0834, 0.3317, 0.8738], ["O", "2a", 0.0777, 0.0225, 0.4038], ["O", "2a", 0.1894, 0.4887, 0.5177], ["O", "2a", 0.1939, 0.1678, 0.8156], ["O", "2a", 0.198, 0.4902, 0.2686], ["O", "2a", 0.2263, 0.1692, 0.3536], ["O", "2a", 0.2847, 0.1814, 0.065], ["O", "2a", 0.3235, 0.1621, 0.6029], ["O", "2a", 0.4477, 0.3372, 0.5779], ["O", "2a", 0.5115, 0.3382, 0.1253], ["O", "2a", 0.5539, 0.3383, 0.8287], ["O", "2a", 0.5504, 0.0024, 0.6509], ["O", "2a", 0.5774, 0.0079, 0.909], ["O", "2a", 0.5922, 0.3347, 0.3775], ["O", "2a", 0.6928, 0.4904, 0.0182], ["O", "2a", 0.6956, 0.4869, 0.7674], ["O", "2a", 0.6945, 0.1738, 0.3105], ["O", "2a", 0.7139, 0.1636, 0.8478], ["O", "2a", 0.7669, 0.1699, 0.5606], ["O", "2a", 0.8276, 0.1657, 0.1039], ["O", "2a", 0.9457, 0.339, 0.0776]], "relaxed_in": "r²SCAN", "starting_structure": "a calculated one from the Materials Project"}, "values": {"host_band_gap_eV": 4.84, "stable_charges": [1], "further_charges_may_be_stable": true, "transition_levels": [], "formation_energy_with_fermi_level_at_valence_band_top_eV": {"+1": -1.5}, "formation_energy_with_fermi_level_in_mid_gap_eV": 0.92, "growth_for_these_energies": {"favours_the_defect": "most", "chemical_potentials_from_elements_at_0_K_eV": {"Cl": -1.9, "O": -4.0}, "in_equilibrium_with": ["the phases into which the crystal would decompose, in its place", "solid TiO₂ from the Materials Project", "solid TiOCl from our own calculations"]}}, "ground_state": {"method": "r²SCAN", "program": "our DFT code", "energy_above_hull_meV_per_atom": 13, "magnetic_order": "none"}, "notes_on_the_results": {"notes": ["Charges from +1 to −1 were calculated, in a supercell of 144 atoms whose images lie 10.7 Å apart. There, at one mean-value k-point, away from Γ, VASP relaxed twelve defect structures with PBEsol, and then, with r²SCAN, the best at each charge that the defect held. A relaxation stops, often at its first step in the second functional, once it is predicted to gain under 4 meV more in the first or 8 meV in the second, and that gain is counted. One that runs out of steps may have up to 50 meV left. The size correction (after Kumagai and Oba) uses a static permittivity of 22 to 65 by axis. Of three sites it is on the one that is lowest at a charge of +1, by 0.15 and 0.27 eV in PBEsol. Its other charges were started only there, and on another site its levels may differ. Of the 24 sites that O has, only three were calculated.", "Aligned by the mean electrostatic potential, HSE06's valence-band top lies 0.68 eV below r²SCAN's, and its conduction-band bottom 0.60 eV above r²SCAN's, whose gap is 3.55 eV with the supercell's settings. Unless it is said below, a deep level stays put while those edges move, so its depth changes by that edge's shift.", "The formation energies and levels are from single points in our DFT code with r²SCAN, at the same k-point, on the structures that VASP relaxed: the perfect cell's and the defect's at a charge of +1, and also as the trapped electron distorts it. The elements' energies are our DFT code's too, as the chemical potentials are. The structures, the spins, the orbitals that decide which states count and the relaxation that follows a capture are VASP's. So are r²SCAN's own gap and band edges above, and the energy by which the perfect crystal traps a carrier, which therefore compares only roughly with the energies here.", "It isn't known whether the defect can turn negative.", "At a charge of +1, it has 3 Zr at 2.42 to 2.54 Å, 6 O at 2.66 to 2.89 Å and 1 Ti at 2.84 Å, where O had 3 Zr at 1.99 to 2.18 Å, 6 O at 2.50 to 2.94 Å and 1 Ti at 3.03 Å, and lies 0.4 Å off the site. At a charge of 0 the defect has the localised electron. 82% of its orbital is on one Ti. The Ti's 6 bonds to O, of 1.89 to 2.17 Å, change by between −0.01 and +0.14 Å, and its bond to Cl, of 2.84 Å, shortens by 0.06 Å.", "These energies put the crystal 13 meV per atom above its competing phases of other formulas, which is within the functional's error, so it is taken as level with them, which narrows the chemical potentials' range or fixes them.", "The following capture's numbers are only for information, and aren't settled, since the energy of one of its two charges isn't. At a charge of 0 the defect can capture a hole from the valence-band top, which frees 4.22 eV. The atoms then move, by 1.4 amu^½ Å in mass-weighted distance, and give 0.72 eV to phonons, so the emission peaks at 3.50 eV. Of that relaxation, 0.23 eV is the correction for the cell's size, mostly for the ions' polarisation beyond it. The motion and its forces are only those within the cell. By the forces that set off that motion, the phonons' mean energy is 79 meV, and so the Huang–Rhys factor is 9.1. That makes the band 0.56 eV wide at half its height in the cold, and 0.59 eV at 300 K. The two states' parabolas cross 4.2 eV up, which is the classical barrier to capture without light. Any error in HSE06's gap passes into these energies.", "At a charge of −1 the extra electrons spread widely from each of the search's usual starting structures that settled in PBEsol, whose conduction band lies too low. So four distorted starting structures were relaxed again at a k-point where that band lies 0.05 eV higher. None gave a settled structure with those electrons localised in the gap. A DX centre isn't ruled out.", "An electron traps itself beside it by 0.63 eV, and in the perfect crystal by 0.54 eV, both by VASP, so the defect hardly binds it, and the energy and levels at a charge of 0 aren't counted.", "These numbers aren't settled, and are only for information. With the Fermi level at the valence-band top, the formation energy came out at 2.72 eV at a charge of 0. A localised carrier's energy is from an orbital of the distorted cell without it, and moves with its band edge from r²SCAN to HSE06. Counted from the valence-band top, the runs put the level (+1/0) at 4.22 eV.", "Cl₂ and O₂ are taken as no richer than at 1000 K and 1 bar, and all else is at 0 K. With the Fermi level less than 1.50 eV above the valence-band top its energy is below zero, so it would form until it had pushed the Fermi level back. The supercell's shape and volume were held, and the strain around this Cl reaches its images, so the formation energies may be too high or too low."]}, "run_times": {"this_property": ["Our DFT code, r²SCAN single point, 4 runs: from 60 s to 2.2 min (both of those: 144 atoms, 1 k-point, charged cell) on 4 vCPUs (Intel Xeon), summing to 6.7 min.", "Our DFT code, HSE06 single point with band energies (72 atoms, 8 k-points, bands at 3 k-points): 11 min on 32 vCPUs (Intel Xeon).", "Our DFT code, r²SCAN single point with band energies, 2 runs (72 atoms, 24 k-points): 99 s (bands at 4 k-points) and 4.6 min (bands at 12 k-points) on 4 vCPUs.", "Our DFT code, r²SCAN DFPT Γ-point phonons, permittivity and Born charges with their ground state (72 atoms, 20 k-points, further k-points of its own for the field's response): 17 min on 16 vCPUs (AMD EPYC).", "pydefect, finite-size charge corrections, 15 runs: 2 to 6 s each on 4 vCPUs, summing to 48 s.", "Its runs, timed or not, include those on the perfect crystal, and any on an element, but not those behind its hull of competing phases."]}}